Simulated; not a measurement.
{"formula": "Na3ScU2S6", "space_group": "C2/m", "property": "band gap", "method": {"name": "HSE06, without phonons or spin–orbit coupling", "program": "dft", "known_error": "We have no test on such magnets, and in our tests on four magnetic dioxides of actinides HSE06 missed the measured gap by 0.3 eV on average."}, "notes": ["The least direct gap is taken within one spin.", "HSE06 with spin–orbit coupling isn't set up here for magnets.", "Spin–orbit coupling, which is left out, splits a partly filled f shell, and may change this gap markedly.", "Coordinates of k are in the reciprocal axes of the conventional cell.", "The remaining notes are on the crystal's structure and ground state.", "A partly filled 5f shell has several states in r²SCAN, and a calculation can end in one that is up to 0.1 eV per atom above the lowest, with another gap and another ranking of the magnetic orders.", "The ground state's moments on uranium are the spins alone, without the orbital moments that spin–orbit coupling brings. The real moments on uranium, and their order, may be quite different, or they may vanish.", "r²SCAN puts the filled 5f levels of uranium too high and the empty ones too low, which can close a gap, and then makes its magnetic order unreliable.", "r²SCAN can give a metal moments that are too large, or that the real one lacks, and can choose the wrong order."], "caution": "The crystal's structure or ground state is in some doubt; see the notes after the results.", "structure": {"cell": {"a": 6.877, "b": 11.917, "c": 7.031, "beta": 109.06}, "sites": [["Na", "2a", 0, 0, 0], ["Na", "4g", 0, 0.3341, 0], ["Sc", "2d", 0, 0.5, 0.5], ["U", "4h", 0, 0.1668, 0.5], ["S", "4i", 0.2593, 0, 0.7267], ["S", "8j", 0.2348, 0.3417, 0.7294]], "relaxed_in": "r²SCAN", "starting_structure": "a calculated one from the Alexandria database"}, "values": {"band_gap_eV": 0.57, "gap_type": "indirect, but nearly direct", "valence_top_at": "Γ", "conduction_bottom_at": "zone-boundary point k = (0, 1, 0)", "least_direct_gap_eV": 0.59, "least_direct_gap_at": "zone-boundary point k = (0, 1, 0)", "band_gap_with_spin_orbit_eV": null}, "ground_state": {"method": "r²SCAN", "program": "dft", "energy_above_hull_meV_per_atom": 15, "band_gap_eV": 0.0, "band_gap_with_spin_orbit_eV": 0.0, "magnetic_order": "ferromagnetic", "kind_of_order_is_decided_in_this_method": false}, "notes_on_the_results": {"notes": ["Both edges belong to the majority spin.", "The structure was relaxed as a metal's, since r²SCAN leaves it no gap.", "The remaining notes are on the crystal's structure and ground state.", "The magnetic order is undecided, since an order that lay near or below parallel spins in rougher runs has no final run on this structure.", "The ground state's bands, in r²SCAN, touch or overlap only slightly, and that functional can close a real gap.", "Spin–orbit coupling takes the ground state's density of states at the Fermi level from 0.08 to 0.00 per eV per atom."]}, "run_times": {"this_property": ["HSE06 single point with band energies, 3 runs (12 atoms, 4×4×4 k-mesh, spin-polarised): from 9.2 min (bands at 3 k-points) to 47 min (bands at 8 k-points) on 32 vCPUs (Intel Xeon), summing to 1.7 h.", "PBEsol+U single point, with its SCF unconverged (12 atoms, 12 k-points, spin-polarised): 5.7 min on 4 vCPUs (Intel Xeon).", "PBEsol+U single point, 2 runs (12 atoms, 12 k-points, spin-polarised): 25 to 76 s each on 4 vCPUs (Intel Xeon).", "PBEsol+U search for the lowest filling of the orbitals (12 atoms, 12 k-points, spin-polarised, light settings): 86 s on 4 vCPUs (Intel Xeon).", "Together these used 55 vCPU-hours."]}}